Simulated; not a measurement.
{"formula": "Cu2TiS3", "space_group": "C2/m", "property": "phonon spectrum", "method": {"name": "harmonic phonons by finite displacements in r²SCAN", "program": "The DFT code for the forces and phonopy 4.13 for the interpolation, with our own scripts for the force constants and sums", "known_error": "In our tests of r²SCAN on insulators without moments, the highest optical frequency at Γ, without any longitudinal shift, was typically 1.3% from the measured one (91 crystals) and the entropy at 298 K 1.2% (62), with nine in ten within about 6 and 4%, but one soft polar mode was 30% too low."}, "notes": ["The force constants are from frozen waves at 6 distinct wavevectors, on a superlattice that is at least 7 Å across.", "The LO–TO splitting is from Born charges and ε∞ found by perturbation theory with r²SCAN.", "The optical frequencies at Γ are without the shift of the longitudinal modes.", "On a superlattice under 10 Å across the displacements may be off by 5% or more, since it has few of the long waves on which they rest.", "The sums over the modes are given whether or not the crystal survives to each temperature, and leave out anharmonicity and thermal expansion.", "An instability between the calculated wavevectors could be missed, as could a weak one to a uniform strain.", "The Debye temperature is that of a Debye spectrum with the same mean frequency, and can lie far from the usual one, which rests on the sound waves.", "The dispersion's lines are in the reciprocal axes of the conventional cell, and run from Γ up to the wave that doubles the primitive cell. A point with * is interpolated, which is least sure for the lowest branches, and can make a real mode imaginary. At ζ = 0 the longitudinal modes have their shift for that direction. On a superlattice under 10 Å across, a low mode with * can be off by half or more, as one was in our test of HfVGe.", "Wavevectors q are in the reciprocal axes of the conventional cell.", "The remaining notes are on the crystal's structure and ground state.", "r²SCAN puts Cu's and Ag's filled d levels too high, so such a compound's gap is typically 0.6 to 1.1 eV too narrow, and can close."], "structure": {"cell": {"a": 17.871, "b": 3.605, "c": 6.39, "beta": 93.38}, "sites": [["Cu", "4i", 0.0383, 0, 0.1761], ["Cu", "4i", 0.2952, 0, 0.5455], ["Ti", "4i", 0.3513, 0, 0.946], ["S", "4i", 0.0917, 0, 0.8541], ["S", "4i", 0.2424, 0, 0.2132], ["S", "4i", 0.4179, 0, 0.6464]], "relaxed_in": "r²SCAN", "starting_structure": "a calculated one from the Alexandria database"}, "values": {"has_imaginary_modes": false, "highest_frequency_cm-1": 408, "optical_frequencies_at_gamma_cm-1": [40, 60, 72, 72, 105, 120, 124, 131, 143, 152, 153, 160, 163, 190, 191, 209, 210, 247, 256, 264, 266, 278, 295, 303, 309, 311, 329, 331, 334, 346, 356, 378, 388], "highest_longitudinal_frequency_at_gamma_cm-1": 404, "frequencies_at_zone_boundary_cm-1": {"q = (1, 0, 0)": [30, 38, 47, 49, 58, 80, 84, 102, 117, 119, 124, 140, 151, 153, 158, 165, 186, 190, 206, 209, 245, 253, 264, 267, 281, 293, 309, 311, 315, 330, 332, 338, 357, 358, 382, 382], "q = (1, 0, 1/2)": [35, 53, 55, 55, 75, 76, 85, 104, 120, 124, 133, 145, 148, 152, 168, 170, 175, 191, 202, 215, 242, 265, 266, 281, 283, 293, 302, 310, 310, 312, 326, 338, 344, 357, 390, 392], "q = (0, 0, 1/2)": [36, 39, 53, 64, 66, 77, 93, 96, 120, 122, 123, 150, 152, 153, 171, 172, 177, 190, 194, 217, 254, 263, 264, 268, 287, 292, 300, 310, 311, 312, 334, 335, 343, 353, 375, 408], "q = (1/2, 1/2, 0)": [52, 53, 84, 86, 94, 98, 127, 129, 129, 138, 161, 164, 169, 175, 187, 188, 210, 211, 247, 247, 256, 258, 268, 284, 295, 300, 306, 308, 329, 330, 333, 334, 337, 346, 363, 369], "q = (1/2, 1/2, 1/2)": [55, 57, 83, 86, 90, 98, 124, 126, 128, 136, 160, 162, 163, 164, 192, 193, 211, 212, 231, 232, 260, 260, 263, 283, 298, 300, 307, 312, 328, 330, 333, 337, 342, 344, 368, 370]}, "dispersion_cm-1": {"(ζ, 0, 0)": {"ζ = 0": [0, 0, 0, 40, 60, 72, 73, 105, 120, 124, 131, 143, 152, 153, 160, 163, 190, 191, 209, 210, 247, 256, 264, 266, 278, 295, 309, 311, 313, 329, 333, 334, 356, 358, 378, 388], "ζ = 1/2*": [21, 25, 41, 52, 57, 66, 78, 101, 120, 124, 129, 143, 151, 153, 159, 163, 188, 190, 208, 209, 246, 255, 264, 267, 280, 294, 309, 311, 314, 330, 331, 337, 357, 358, 379, 386], "ζ = 1": [30, 38, 47, 49, 58, 80, 84, 102, 117, 119, 124, 140, 151, 153, 158, 165, 186, 190, 206, 209, 245, 253, 264, 267, 281, 293, 309, 311, 315, 330, 332, 338, 357, 358, 382, 382]}, "(0, ζ, 0)": {"ζ = 0": [0, 0, 0, 40, 60, 72, 73, 105, 120, 124, 131, 143, 153, 160, 163, 190, 191, 195, 209, 210, 247, 256, 264, 277, 295, 303, 308, 309, 329, 330, 331, 334, 346, 356, 378, 388], "ζ = 1/2*": [52, 54, 84, 86, 94, 98, 127, 129, 129, 137, 161, 165, 169, 175, 187, 188, 210, 212, 247, 248, 255, 258, 268, 284, 296, 298, 306, 309, 328, 331, 333, 334, 337, 346, 362, 369], "ζ = 1": [30, 38, 47, 49, 58, 80, 84, 102, 117, 119, 124, 140, 151, 153, 158, 165, 186, 190, 206, 209, 245, 253, 264, 267, 281, 293, 309, 311, 315, 330, 332, 338, 357, 358, 382, 382]}, "(0, 0, ζ)": {"ζ = 0": [0, 0, 0, 40, 60, 72, 73, 105, 120, 124, 131, 143, 152, 153, 160, 163, 191, 191, 209, 210, 249, 256, 264, 266, 283, 295, 304, 309, 311, 329, 333, 334, 346, 356, 378, 403], "ζ = 1/4*": [26, 33, 39, 56, 62, 69, 78, 104, 121, 123, 126, 147, 152, 156, 161, 167, 183, 193, 202, 213, 253, 258, 264, 267, 283, 295, 302, 309, 311, 322, 331, 336, 343, 356, 376, 406], "ζ = 1/2": [36, 39, 53, 64, 66, 77, 93, 96, 120, 122, 123, 150, 152, 153, 171, 172, 177, 190, 194, 217, 254, 263, 264, 268, 287, 292, 300, 310, 311, 312, 334, 335, 343, 353, 375, 408]}}, "density_of_states": {"bin_width_cm-1": 25, "percent_of_modes": [0, 3, 6, 8, 5, 8, 11, 7, 5, 5, 6, 8, 10, 12, 4, 3, 0]}, "mean_frequency_cm-1": 215, "mean_frequency_by_element_cm-1": {"Cu": 136, "Ti": 222, "S": 265}, "debye_temperature_of_the_mean_frequency_K": 413, "widest_gap_cm-1": 0, "zero_point_energy_meV_per_atom": 40.0, "vibrational_free_energy_meV_per_atom": {"50 K": 40, "100 K": 36, "200 K": 21, "298 K": -4, "600 K": -124, "1000 K": -340}, "vibrational_entropy_J_per_K_mol_atoms": {"50 K": 2.9, "100 K": 9.0, "200 K": 20.5, "298 K": 29.0, "600 K": 45.5, "1000 K": 58.0}, "isochoric_heat_capacity_J_per_K_mol_atoms": {"50 K": 5.4, "100 K": 12.6, "200 K": 20.0, "298 K": 22.5, "600 K": 24.3, "1000 K": 24.7}, "isochoric_specific_heat_at_298_K_J_per_g_K": 0.497, "mean_on_site_force_constant_N_per_m": {"Cu": 92, "Ti": 165, "S": 146}, "rms_displacement_along_one_axis_at_298_K_Å": {"Cu": 0.128, "Ti": 0.091, "S": 0.091}, "rms_displacement_along_one_axis_at_0_K_Å": {"Cu": 0.052, "Ti": 0.045, "S": 0.049}, "rms_displacement_by_axis_at_298_K_Å": {"Cu": {"a": 0.121, "b": 0.142, "c": 0.12}, "Ti": {"a": 0.088, "b": 0.092, "c": 0.094}, "S": {"a": 0.092, "b": 0.091, "c": 0.091}}}, "ground_state": {"method": "r²SCAN", "program": "dft", "energy_above_hull_meV_per_atom": 20, "magnetic_order": "none"}, "notes_on_the_results": {"notes": ["The zone's boundary is listed only where a wave doubles the cell. The softest mode there has 80% of its kinetic energy on Cu and 15% on S, and moves the atoms mostly along b. Cu moves furthest.", "The spectrum has no gap wider than 6 cm⁻¹."]}, "run_times": {"this_property": ["r²SCAN single point, 97 runs: from 11 s (12 atoms, 288 k-points) to 2.2 min (24 atoms, 144 k-points) on 16 vCPUs, summing to 62 min.", "r²SCAN DFPT permittivity and Born charges with their ground state (12 atoms, 200 k-points, 720-point k-mesh for the density and further k-points of its own for the field's response): 3.3 min on 16 vCPUs (AMD EPYC).", "phonopy, phonon spectrum and thermal properties from given force constants (12 atoms): 14 s on 4 vCPUs (Intel Xeon).", "phonopy, phonon density of states from given force constants (12 atoms): 3 s on 4 vCPUs (AMD EPYC).", "phonopy, phonon dispersion from given force constants (12 atoms): 2 s on 4 vCPUs (AMD EPYC).", "Together these used 18 vCPU-hours."]}}